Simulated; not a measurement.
{"formula": "RhPdZnSn", "space_group": "I-4m2", "property": "optical response and colour of a metal", "method": {"name": "r²SCAN", "program": "dft", "known_error": "In our tests on 21 metals, its reflectance near 633 nm missed the measured one by 4 percentage points in the median, but by 19 to 28 in copper, TiN and AuAl₂, and in an earlier test by 38 in VN."}, "notes": ["The spectrum is that of independent particles, without local fields or spin–orbit coupling. The free electrons' damping isn't calculated, but taken as 0.1 eV. The transitions between bands are smeared by 0.1 eV, and their lifetimes, which would smooth peaks and dips, are left out.", "A reflectance is a flat surface's at normal incidence, and the colour is that of its mirror reflection in daylight. They and ε are means over polarisations. The film is free-standing and has that mean ε, and the sunlight is AM1.5G. The sphere is far smaller than the wavelength, and a value for a range is a mean over photon energy. The dip is the lowest clear local minimum from 390 to 750 nm, and its place is only rough.", "The lowest plasmon is taken as the first energy at which ε₁ rises through zero with an ε₂ under 2, or under 5 if that zero is sharp. The strongest peak of energy loss can lie far higher. Over 8 eV ε₁ often grazes zero, so the plasmon can be many eV wide, and another zero could have counted. Its energy hasn't been tested against measurement."], "structure": {"cell": {"a": 4.184, "c": 7.045}, "sites": [["Rh", "2a", 0, 0, 0], ["Pd", "2b", 0, 0, 0.5], ["Zn", "2c", 0, 0.5, 0.25], ["Sn", "2d", 0, 0.5, 0.75]], "relaxed_in": "r²SCAN", "starting_structure": "a calculated one from the Alexandria database"}, "values": {"unscreened_plasma_energy_of_free_electrons_eV": 6.43, "least_unscreened_plasma_energy_over_polarisations_eV": 5.41, "polarisation_of_plasmon_and_onset": "along c", "lowest_plasmon_eV": 15.32, "interband_onset_eV": null, "reflectance_percent": {"450 nm": 44, "550 nm": 39, "633 nm": 45, "650 nm": 47}, "permittivity_at_633_nm": {"ε1": -0.62, "ε2": 9.6}, "dip_in_reflectance": {"wavelength_nm": 530, "reflectance_percent": 39}, "interband_ε2": {"0.5 eV": 37, "0.75 eV": 18, "1 eV": 12, "1.25 eV": 9.2, "1.5 eV": 8.4, "2 eV": 9.1, "3 eV": 11, "5 eV": 8.0}, "plasmonic_quality_−ε1/ε2_at_633_nm": 0.06, "colour_CIELAB": {"L*": 70, "a*": 5, "b*": -2, "C*": 6}, "sunlight_absorbed_by_an_opaque_piece_percent": 41, "daylight_through_a_10_nm_film_percent": 40, "width_of_hyperbolic_range_eV": 0.0, "absorption_of_a_small_sphere_in_water_um2_per_um3": {"400 to 700 nm": 19, "700 to 1350 nm": 8.3}, "mean_interband_ε2_from_800_to_2500_nm": 15}, "ground_state": {"method": "r²SCAN", "program": "dft", "energy_above_hull_meV_per_atom": 80, "magnetic_order": "none"}, "notes_on_the_results": {"notes": ["The free electrons' plasma energy is 6.43 eV (5.4 across c and 8.1 along c). The plasmon is given for light polarised along c, where the crystal conducts best. That polarisation's ε₁ first rises through zero at 2.30 eV, but with an ε₂ of 11 that is too damped to count as a plasmon. The lowest zero that is sharp, or has little loss, is the plasmon at 15.32 eV.", "Up to 8 eV, the mean ε₂ of the transitions between bands has local peaks of 12 at 2.6 eV and 9.7 at 5.4 eV. For light polarised along c, the ε₂ of the transitions between bands is already over 1 at 0.3 eV, the lowest energy that is looked at, so no onset is given. A clear window, in which it stays under 1 just above the plasmon, is looked for only where the plasmon lies under 5 eV.", "At 633 nm, by axis, ε is 2.1 + 10i across c and −6.0 + 8.8i along c. Depending on the polarisation, it reflects 39% across c and 59% along c, a contrast of 20 points.", "Between 0.5 and 5 eV, a small sphere of it in water absorbs with its most prominent peak at 4.12 eV, where its cross-section for each volume is 44 μm² per μm³ and ε is 0.56 + 7.0i for the polarisation that absorbs most. The sphere's plasmon needs ε₁ near −3.5 and a small ε₂.", "From 2.53 eV to 3.84 eV, ε₁ is negative for one polarisation and positive for another, and that is the widest of several such stretches. But to count as hyperbolic it has to be larger in size than ε₂ in both, and no such range is 0.05 eV wide. Within that stretch it comes nearest at 2.98 eV, where ε is 3.8 + 11i across c and −3.8 + 11i along c."]}, "run_times": {"this_property": ["r²SCAN single point with independent-particle optics (4 atoms, 972 k-points, 486-point k-mesh for the optics, 62 bands, k·p interpolation between the k-points): 39 s on 4 vCPUs (AMD EPYC)."]}}